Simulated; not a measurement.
{"formula": "CaGe4O9", "space_group": "C2", "property": "point defect", "of": {"defect": "Ca vacancy"}, "method": {"name": "HSE06 supercell at one k-point, with the atoms held where r²SCAN left them after a search in PBEsol, and corrected for its size", "program": "VASP 6.6.1, with our DFT code for the band gap and the permittivities, and pydefect 0.10.1 for the correction", "known_error": "This sort of defect wasn't checked systematically, but donors' levels deeper than 0.1 eV were 0.3 eV from measured ones on average, and anion vacancies' 0.5 eV; it binds localised holes less deeply than our study in r²SCAN, by up to 2 eV in the widest gaps."}, "notes": ["Charges from +4 to −2 were calculated, in a supercell of 70 atoms whose images lie 10.1 Å apart. There, at one mean-value k-point, away from Γ, VASP relaxed 40 defect structures with PBEsol, and then, with r²SCAN, the best at each charge that the defect held. A relaxation stops, often at its first step in the second functional, once it is predicted to gain under 4 meV more in the first or 8 meV in the second, and that gain is counted. One that runs out of steps may have up to 50 meV left. The size correction (after Kumagai and Oba) uses a static permittivity of 11.2 to 12.0 by axis.", "Each charge's spin was chosen at a k-point that splits degenerate levels, and in PBEsol unless another came close there, so a higher one may be the true one. Only the nearest neighbours are listed, so longer bonds may be left out.", "The remaining notes are on the crystal's structure and ground state.", "The gap in r²SCAN is typically 20 to 30% too narrow, by our tests."], "caution": "Some of these results are doubtful; see the notes after them.", "structure": {"cell": {"a": 7.208, "b": 11.119, "c": 4.715, "beta": 116.13}, "sites": [["Ca", "2a", 0, 0, 0], ["Ge", "2a", 0, 0.6865, 0], ["Ge", "2b", 0, 0.5105, 0.5], ["Ge", "4c", 0.2249, 0.286, 0.3173], ["O", "2a", 0, 0.2295, 0], ["O", "4c", 0.1051, 0.8168, 0.8467], ["O", "4c", 0.1441, 0.5718, 0.8755], ["O", "4c", 0.2017, 0.4211, 0.4918], ["O", "4c", 0.2218, 0.6731, 0.4023]], "relaxed_in": "r²SCAN", "starting_structure": "a calculated one from the Open Quantum Materials Database"}, "values": {"host_band_gap_eV": 5.17, "stable_charges": null, "transition_levels": [{"charges": "+2/+1", "above_valence_band_eV": 0.84, "below_conduction_band_eV": 4.33}, {"charges": "+1/-1", "above_valence_band_eV": null, "below_conduction_band_eV": null}, {"charges": "-1/-2", "above_valence_band_eV": 1.37, "below_conduction_band_eV": 3.79}]}, "ground_state": {"method": "r²SCAN", "program": "our DFT code", "energy_above_hull_meV_per_atom": 27, "magnetic_order": "none"}, "notes_on_the_results": {"notes": ["VASP then ran HSE06 on five of the defect's structures and on the perfect cell, with the atoms held. Those are the states that were stable in r²SCAN or might become so, and the hybrid hasn't tested any other charge. The valence-band top is the perfect cell's highest level, moved by r²SCAN's step from its k-point to the true top, and the gap of 5.2 eV is HSE06's by our DFT code.", "The study in r²SCAN has these doubts. The closed shell at a charge of 0 came out unstable beside a stable open one, from whose structure it wasn't started. So a lower form or spin of it may have been missed, and its energy and levels aren't settled. With the Fermi level at the valence-band top, Ge on Ca's site and a distant vacancy of Ge together cost 4.8 eV less, so there this vacancy may turn into such a pair. By this method a hole also traps itself in the perfect crystal, by 1.00 eV, so no more than the rest of its depth binds it to the defect. The hybrid ran only on its structures, so a level beside a charge of 0 isn't settled here either.", "As the Fermi level rises through the gap, the defect's charge seems to go from +2 to +1, then −1, then −2. (+2/+1) lies 0.84 eV above the valence-band top and 4.33 eV below the conduction-band bottom. (+1/−1) isn't settled, and came out 1.29 eV above the valence-band top and 3.88 eV below the conduction-band bottom. It takes more than one electron at once (negative U), and there the charge 0 lies 0.37 eV higher. (−1/−2) lies 1.37 eV above the valence-band top and 3.79 eV below the conduction-band bottom.", "Counting from the valence-band top, the study from r²SCAN's energies, in the same gap, has (+2/+1) at 0.92 eV; (+1/−1) unsettled at 0.93 eV; (−1/−2) at 1.98 eV. That study's energy at a charge of −1 isn't plain r²SCAN's, whose self-interaction tends to spread a carrier. The trapped hole's energy is taken from its orbital, as calculated in the same structure without that carrier. Not all of that study's levels are settled.", "At a charge of −2, its 7 nearest O (at first 2.39 to 2.57 Å away) move about 0.15 Å outwards. At a charge of −1, with one unpaired electron and 75% of the atoms' spin on one O, its 7 nearest O (at first 2.39 to 2.57 Å away) move about 0.15 Å outwards. At a charge of +1, with one unpaired electron and 91% of the atoms' spin on two O, one O atom nearby moves 1.2 Å, and then has 1 O at 1.33 Å, while one other O atom moves 0.9 Å. At a charge of +2, with two unpaired electrons and 78% of the atoms' spin on two O, one O atom nearby moves 1.4 Å towards the site, and then has 1 O at 1.28 Å, while one other O atom moves 0.8 Å.", "At a charge of +2, HSE06 leaves a force of 1.4 eV/Å, net of any in the perfect cell, on an atom, so that state might gain up to some tenths of an eV by relaxing. With self-interaction taken out, the study in r²SCAN traps a hole 1.98 eV from the valence-band top, at a charge of −1. Methods can differ by half an eV or more on such a carrier, even on one structure.", "At a charge of +4, +2 and 0 at least one starting structure didn't settle, or rearranged the whole cell, and is left out. At a charge of 0 or above, the vacancy's holes can bond the anions around it in many ways. So further starting structures brought those anions together, or moved one towards the empty site. The most promising new structures, if any, were also relaxed in r²SCAN, and count where it finds them clearly lower. A still lower one isn't ruled out.", "In the study in r²SCAN, the last hole at a charge of +2 is bound hardly more deeply, if at all, than one that traps itself in the perfect crystal, which gains 1.00 eV with its self-interaction avoided. So it may belong or pass to the host, and that charge may not be stable. HSE06 often makes so wide a gap too narrow, by a few tenths of an eV or, in the widest, by over 2 eV, so levels may lie further from one edge or both than is given, and one just inside the true gap may be missed."]}, "run_times": {"this_property": ["Our DFT code, r²SCAN single point (14 atoms, 60 k-points): 13 s on 4 vCPUs (AMD EPYC).", "Our DFT code, HSE06 single point with band energies (14 atoms, 36 k-points, bands at 3 k-points): 48 s on 16 vCPUs (AMD EPYC).", "Our DFT code, r²SCAN single point with band energies (14 atoms, 105 k-points, bands at 4 k-points): 20 s on 4 vCPUs (AMD EPYC).", "Our DFT code, r²SCAN DFPT Γ-point phonons, permittivity and Born charges with their ground state (14 atoms, 60 k-points, further k-points of its own for the field's response): 36 s on 16 vCPUs (AMD EPYC).", "pydefect, finite-size charge corrections, 47 runs: 2 to 4 s each on 4 vCPUs (AMD EPYC), summing to 1.8 min.", "Its runs, timed or not, include those on the perfect crystal, and the semilocal search for the defect's structures."]}}